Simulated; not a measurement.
{"formula": "InAlS2", "space_group": "C2/m", "property": "lattice thermal conductivity", "of": {"temperature_K": 300}, "method": {"name": "the phonons' Boltzmann equation with three-phonon, four-phonon and isotope scattering, and wave-like tunnelling between branches, on forces from r²SCAN+rVV10", "program": "The DFT code, phono3py 4.13 and FourPhonon 1.3, with our own scripts for the force constants", "known_error": "In our tests near 300 K, some in PBEsol, crystals that were too anharmonic for this method or had imaginary modes came out at 0.3 to 4 times the measured value."}, "notes": ["The crystal is taken as perfectly ordered, and any mixing of its elements on one kind of site, as in a solid solution, would usually lower the conductivity, and greatly if their masses differ widely.", "Wavevectors q are in the reciprocal axes of the conventional cell. After ≡ comes the shortest equivalent one."], "caution": "Some of these results are doubtful; see the notes after them.", "structure": {"cell": {"a": 6.123, "b": 12.305, "c": 5.89, "beta": 119.08}, "sites": [["In", "4g", 0, 0.1948, 0], ["Al", "4i", 0.4801, 0, 0.736], ["S", "4h", 0, 0.3599, 0.5], ["S", "4i", 0.1812, 0, 0.8548]], "relaxed_in": "r²SCAN+rVV10", "starting_structure": "a calculated one from the Alexandria database"}, "values": {"conductivity_W_per_m_K": null}, "ground_state": {"method": "r²SCAN+rVV10", "program": "dft", "energy_above_hull_meV_per_atom": 78, "magnetic_order": "none"}, "notes_on_the_results": {"notes": ["The conductivity isn't settled, since at 300 K the calculated widths of its phonons are on average 11.3% of their frequencies, and we trust this perturbation theory only up to 8%. Without four-phonon scattering, whose calculated rates are unsure once they are so high, the mean width would be 5.3%. The fitted force constants give no imaginary phonon.", "The solution itself came to 0.95 W/(m K), as a mean over directions. That and the figures below may be far off, and count as no values. In our tests, crystals that were too anharmonic mostly came out at 0.4 to 0.9 times their measured conductivities, but CuI at 4 times. The force constants were fitted to the forces in 178 randomly displaced supercells, with Born charges found by perturbation theory with r²SCAN.", "By direction, the solution came to 0.96 W/(m K) along a, 0.27 along b and 2.07 along c, and its principal values are 0.27, 0.51 and 2.08. The lowest lies along b.", "The heat capacity is 1.52 MJ/(m³ K). In displacements as large as classical thermal motion's, the cubic forces are 19% of the harmonic ones. The strongest bonds set that figure, which says little of a loosely held atom. Over all the modes, most of which carry little heat, the phonons' widths are on average 11.3% of their frequencies, and would be 5.3% without four-phonon scattering. Four-phonon collisions make 29% of the scattering of those that carry the heat.", "Half of the heat is carried by phonons below 185 cm⁻¹, and nine tenths below 400, in a spectrum that reaches 509. Half is carried by free paths of over 3.3 nm, in modes that hold 4.1% of the heat capacity. Half is carried by phonons that are faster than 2.7 km/s, and half by those that live longer than 1.2 ps. These medians follow whichever modes still carry the heat, so more scattering can raise them. Those figures are of the mean over directions. In the worst one, half of the heat is carried by modes that hold 2.3% of the heat capacity, and the carriers' velocities have a median component that way of 0.92 km/s, and their lifetimes a median of 0.92 ps. In the best, those are 3.0%, 3.1 km/s and 1.3 ps.", "By frequency, in steps of 50 cm⁻¹ from zero, the shares of the heat are 15, 9, 10, 18, 21, 11, 5, 1, 4 and 6%. By branch, counted from the lowest at each wavevector, the first 6 carry 1, 4, 3, 8, 2 and 2%, and the other 18 together 79%.", "These are the 8 modes with the largest shares of the heat on this mesh of 1,430 wavevectors, each with its number of equivalent wavevectors, its frequency, speed and lifetime, and their joint share: branch 23 at q = (0, 0, 1/13), ×2, 465 cm⁻¹, 16 km/s, 1.8 ps, 1.3%; branch 4 at q = (0, 1/5, 1/13), ×4, 26 cm⁻¹, 3.9 km/s, 5.9 ps, 1.1%; branch 4 at q = (0, 0, 1/13), ×2, 24 cm⁻¹, 4.7 km/s, 6.3 ps, 0.9%; branch 2 at q = (1/11, 0, −1/13), ×2, 12 cm⁻¹, 2.0 km/s, 18 ps, 0.5%; branch 4 at q = (1/11, 0, 0), ×2, 18 cm⁻¹, 3.2 km/s, 5.8 ps, 0.4%; branch 4 at q = (1/11, 1/5, −1/13), ×4, 28 cm⁻¹, 3.5 km/s, 2.5 ps, 0.4%; branch 4 at q = (0, 2/5, 1/13), ×4, 33 cm⁻¹, 2.4 km/s, 6.5 ps, 0.4%; branch 4 at q = (1/11, 1/5, 0), ×4, 25 cm⁻¹, 2.9 km/s, 3.1 ps, 0.3%. The modes nearest Γ also stand for the longer waves that the mesh misses, so their shares, and those of the lowest frequencies, depend on the mesh. The four-phonon rates are sampled at random, so the lifetime and share of a mode that is scattered mostly that way can be far off.", "It would be 53% higher without four-phonon scattering, the same with one isotope of each element, and the same by relaxation times. Tunnelling between modes gives 19% of it, or 0.18 W/(m K), which is left out of the shares of the heat above. In grains of 100 nm, whose walls scatter every phonon, it is 0.92 W/(m K), or 97% as much. That includes 0.18 W/(m K) of tunnelling, which was calculated again with the walls' scattering added to the modes' widths. Of the heat in those grains, tunnelling aside, half is carried below 187 cm⁻¹ and nine tenths below 399, and the lowest three branches carry 8%. With tunnelling, the conductivity within such a grain is 0.92 W/(m K) along a, 0.26 along b and 2.00 along c. Tunnelling isn't calculated again for the mean values without four-phonon scattering and with one isotope of each element, but is held at 0.18 W/(m K).", "By the fitted force constants, the lowest optical mode at Γ is 13 cm⁻¹, with 100% of its kinetic energy on In; and the lowest mode of the waves that double the cell, at the zone-boundary point q = (1, 0, 0) ≡ (0, 1, 0), is 20 cm⁻¹, with 98% of its kinetic energy on In. Under 40 cm⁻¹ the fit can be off by tens of cm⁻¹, and can hide a weak instability. A mode can be low because its atoms are heavy, so these shares needn't show which atom is held most loosely.", "At 300 K its phonons are strongly damped. Heat then also shifts their frequencies, which is left out, and can change the value by a third or more.", "In its harmonic spectrum, by frozen waves, a mode at Γ or on the zone's boundary is too soft, beside the calculation's noise, to be sure of its frequency or that it's real.", "The remaining notes are on the crystal's structure and ground state.", "The crystal's relaxation began in space group P-1 with 8 atoms in the primitive cell, and ended within 0.03 Å of the higher symmetry of space group C2/m.", "The crystal lies 78 meV per atom above another structure of this formula, one from OQMD in space group I4/mcm.", "At its size, the gap in r²SCAN+rVV10 is typically 20 to 40% too narrow, by our tests, and can be under half the real one."]}, "run_times": {"this_property": ["Drawing of randomly displaced supercells: 1 s on 4 vCPUs (AMD EPYC).", "r²SCAN+rVV10 single point, 140 runs: from 4 s (40 atoms, 9 k-points) to 20 s (32 atoms, 12 k-points) on 16 vCPUs, summing to 20 min.", "r²SCAN+rVV10 single point, 42 runs (24 atoms): from 9 s (9 k-points) to 20 s (12 k-points) on 4 vCPUs (Intel Xeon), summing to 9.7 min.", "r²SCAN DFPT permittivity and Born charges with their ground state (8 atoms, 150 k-points, 8×8×8 k-mesh for the density and further k-points of its own for the field's response): 1.7 min on 16 vCPUs (Intel Xeon).", "phono3py and FourPhonon, phonon Boltzmann transport with three-phonon scattering and randomly sampled four-phonon processes, after a fit of force constants to given forces (8 atoms, 1,430 three-phonon q-points): 5.6 min on 16 vCPUs (Intel Xeon).", "Together these used 7.9 vCPU-hours."]}}